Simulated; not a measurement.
{"fragment": "dmap", "formula": "C5H12NO", "abbreviations": {"dmap": "1-dimethylamino-2-propoxide, C5H12NO"}, "face": "η₂-CuAl(001)", "about": "Part of a network of reactions for the thermal atomic layer deposition of CuAl on itself. The slab was cut from the crystal at rev-vdW-DF2's lattice (a = 12.064, b = 4.085, c = 6.914 Å), and is 11.3 Å thick, with its lowest 70% of atoms held and Al and Cu outermost. That cell is monoclinic, with β = 124.9°. In rev-vdW-DF2 it had the lowest surface energy of 43 endings of 6 low-index faces that aren't polar, each in its smallest cell, at chemical potentials midway between those of the film's equilibria with its two neighbouring solids. In rev-vdW-DF2's tests of this slab with Cl, CO and an adatom, a finer k-mesh than the energies' moved an energy of adsorption by up to 0.02 eV (1.6%), a wider cell (where the site was the same) by 0.01 eV (1.1%), and more held layers by 0.05 eV (3.6%), where the percentages are of those energies' mean size. The film is taken to be this form of the crystal, though it may grow in another, or be amorphous.", "method": "Plane-wave PAW DFT. rev-vdW-DF2 made the structures and vibrations, from starts that learned potentials proposed, and r²SCAN+rVV10, optB88-vdW and RPBE are single points on those structures. optB88-vdW is close kin to rev-vdW-DF2, so their agreement shows little, and RPBE has no dispersion, so it binds large fragments too weakly. A star marks what is adsorbed. Each fragment is alone in its cell on a clean face, where a film that grows is crowded and rough. Energies are electronic, with no zero-point energy unless they say so. The slab is Al60Cu55, with its lowest 80 atoms held, in a cell of 1.23 nm² by 30 Å, with a dipole correction. Its k-mesh is 2×2 shifted for structures and 3×3 shifted for energies, which are extrapolated from a Gaussian smearing of 0.2 eV. Each energy had a search for lower electronic states. rev-vdW-DF2's also tested for a magnet, and the other methods have spin only where it found one. Free molecules and solids were relaxed in rev-vdW-DF2 too, in cells and meshes of their own, and each method has one cutoff for them and the slab. Atoms count as bonded within 1.22 times the sum of their covalent radii plus 0.1 Å, and hollows of different stacking aren't told apart. Wavenumbers are with the slab held still, so by the reduced mass the stretch of a bond to one of its atoms is too low, by up to about half where that atom is much the lighter.", "search": "The learned potential PET-MAD relaxed 112 starts, which were made by docking it at random sites. It then tried 96 changes to the lowest. Another learned potential relaxed 144 more starts. DFT relaxed 5 of the proposed structures.", "known_errors": ["Against 9 binding energies of H, O and small molecules on Ru, Rh and Ir, derived from measurements, the mean absolute error was 0.33 eV (29% of the mean size) in rev-vdW-DF2, 0.49 (43%) in r²SCAN+rVV10, 0.33 (29%) in optB88-vdW and 0.29 (25%) in RPBE. In rev-vdW-DF2, all of them were too strong. RPBE's error is mostly that of NH₃ and two alkanes, which it binds too weakly or not at all. In rev-vdW-DF2, 7 differences between them of over 0.2 eV (0.61 on average) were 25% off, and 100% had the right sign. So rev-vdW-DF2 missed our pass mark (0.2 eV and 25%, with differences under 50% off and 85% right in sign). Trends between faces are barely tested. No measured case had a halogen, a precursor or a large ligand, or was on Mo or a compound.", "A random 75 early fragments were searched again, about three times as hard and from another seed. In rev-vdW-DF2 that found a state over 0.1 eV lower (3% of a mean formation energy) in 6 of them, by at most 0.8 eV. The larger ones among them had had about 50 to 65 starts on PET-MAD, where later ones have 112."], "first_starts_that_became_something_else_on_PET-MAD": {"CH3N(CH3)CH2C(CH3)O* + H*": 5}, "formation_energy_eV": {"reaction": "5 CH4(g) + H2O(g) + NH3(g) → dmap* + 6.5 H2(g)", "rev-vdW-DF2": 2.14, "r²SCAN+rVV10": 2.63, "optB88-vdW": 1.89, "RPBE": 4.57, "range": "2.68 eV, 95% of their mean size (0.74 eV without RPBE)", "signs": "agree"}, "in_rev-vdW-DF2": {"bonded": "O to 2 Al; N to 1 Al", "bonds_to_the_slab_Å": {"O7–Al(s)": [1.88, 2.04], "N11–Al(s)": [2.19]}, "own_bonds_Å": {"C1–C5": 1.52, "C5–O7": 1.43, "C5–C8": 1.52, "C8–N11": 1.49, "N11–C12": 1.48, "N11–C16": 1.48}, "bader_charge_e": -1.01, "bader_charges_e": {"C1": 0.01, "C5": 0.5, "O7": -1.42, "C8": 0.29, "N11": -1.1, "C12": 0.28, "C16": 0.29}, "work_function_eV": {"clean": 4.09, "with_it": 2.95}, "largest_move_of_a_slab_atom_Å": 0.7, "wavenumbers_cm-1": "49 59 94 145 156 165 197 210 253 269 277 316 344 418 454 477 492 586 817 856 914 927 989 1005 1055 1068 1078 1120 1160 1174 1229 1260 1300 1322 1357 1363 1381 1406 1421 1426 1429 1435 1439 1441 1451 2867 2899 2907 2913 2929 2967 2972 2995 2999 3002 3018 3025", "poses_and_their_eV_above_it_on_the_structures_mesh": [["O to 2 Al; N to 1 Al", 0.0], ["O to 2 Al; N to 1 Al", 0.07], ["O to 1 Al; N to 1 Al", 0.07], ["O to 1 Al; N to 1 Al", 0.12]], "structure_Å": "C1 0.00 0.00 3.24; H2 -0.02 0.09 4.34; H3 -0.97 -0.39 2.90; H4 0.14 1.01 2.82; C5 1.13 -0.92 2.80; H6 2.09 -0.50 3.16; O7 1.18 -1.06 1.38; C8 0.94 -2.34 3.34; H9 -0.10 -2.65 3.15; H10 1.14 -2.38 4.42; N11 1.82 -3.29 2.61; C12 3.24 -3.01 2.91; H13 3.52 -2.01 2.54; H14 3.43 -3.07 3.99; H15 3.86 -3.76 2.39; C16 1.50 -4.66 3.04; H17 2.12 -5.37 2.48; H18 0.44 -4.88 2.84; H19 1.70 -4.78 4.12; Al(s) 1.24 0.27 0.05; Al(s) 1.39 -2.88 0.51"}, "run_times": ["a search for a fragment's poses with the learned potential PET-MAD (134 atoms): 1,414 s on 16 vCPUs (Intel Xeon).", "relaxations with a learned potential, and not DFT (134 atoms): 42 s on one shared H100.", "rev-vdW-DF2 relaxation of a slab, 6 runs (115 to 134 atoms): 109 to 273 s each on 16 vCPUs (AMD EPYC, Intel Xeon).", "rev-vdW-DF2 single point on a slab, with a search for lower electronic states, 4 runs (115 to 134 atoms): 36 to 662 s each on 16 vCPUs (AMD EPYC).", "r²SCAN+rVV10 single point on a slab, with a search for lower electronic states, 2 runs (115 to 134 atoms): 228 to 635 s each on 16 vCPUs (AMD EPYC, Intel Xeon).", "optB88-vdW single point on a slab, with a search for lower electronic states, 2 runs (115 to 134 atoms): 135 to 192 s each on 16 vCPUs (Intel Xeon).", "RPBE single point on a slab, with a search for lower electronic states, 2 runs (115 to 134 atoms): 85 to 216 s each on 16 vCPUs (AMD EPYC, Intel Xeon).", "rev-vdW-DF2 force constants of an adsorbate by finite differences in the DFT code, 4 runs (134 atoms): 1,221 to 1,676 s each on 16 vCPUs (Intel Xeon)."]}